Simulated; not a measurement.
{"formula": "Tl6ICl5", "space_group": "C2/m", "property": "refractive index and optical absorption", "method": {"name": "r²SCAN+rVV10 by independent particles, moved to HSE06's gap, without excitons, local fields, phonons or spin–orbit coupling", "program": "dft", "known_error": "In our tests on 54 crystals with direct gaps over 1.2 eV, it missed the refractive index measured below the gap by 3% on average, while Abbe numbers were about a quarter too high, and absorption near the edge was often only half the measured."}, "notes": ["If p, d or f levels of Tl and I form a band edge, spin–orbit coupling mixes them, which can shrink the spread between polarisations.", "The onsets share the error of HSE06's gap. In our tests on ten halides of Tl or Pb, HSE06 without spin–orbit coupling missed the measured gap by 0.3 eV on average, either way.", "In our tests on five halides of Tl or Pb, HSE06's gap with the coupling was 0.4 to 1.0 eV narrower than the measured one.", "The remaining notes are on the crystal's structure and ground state.", "Without spin–orbit coupling, the gap in r²SCAN+rVV10 of a halide of Tl or Pb is typically about 10% too narrow.", "With spin–orbit coupling a gap in r²SCAN+rVV10 is usually too narrow, so it needn't be nearer the real one than the gap without."], "caution": "Some of these results are doubtful; see the notes after them.", "values": {"refractive_index_at_long_wavelengths": 2.18, "electronic_permittivity": 4.75, "refractive_index_at_589_nm": 2.3, "refractive_index_at_589_nm_by_polarisation": {"along a": 2.29, "perpendicular to the ab plane": 2.31, "along b": 2.31}, "birefringence_at_long_wavelengths": 0.025, "birefringence_at_589_nm": 0.024, "abbe_number": 12, "onset_of_direct_absorption_at_1_per_μm_eV": 2.9, "onset_above_band_gap_eV": 0.13, "onset_of_direct_absorption_at_10_per_μm_eV": 3.72, "direct_absorption_at_589_nm_per_μm": 0, "efficiency_of_an_ideal_solar_cell_0.5_μm_thick_by_direct_absorption_percent": 5.9}, "structure": {"cell": {"a": 7.629, "b": 14.17, "c": 7.943, "beta": 111.82}, "sites": [["Tl", "4i", 0.2812, 0, 0.7545], ["Tl", "8j", 0.2302, 0.3236, 0.7318], ["I", "2a", 0, 0, 0], ["Cl", "2d", 0, 0.5, 0.5], ["Cl", "4g", 0, 0.3184, 0], ["Cl", "4h", 0, 0.1457, 0.5]], "relaxed_in": "r²SCAN+rVV10", "starting_structure": "a calculated one from the Alexandria database"}, "ground_state": {"method": "r²SCAN+rVV10", "program": "dft", "energy_above_hull_meV_per_atom": 42, "magnetic_order": "none"}, "notes_on_the_results": {"notes": ["Every transition is moved up by 0.44 eV, which makes the least direct gap 2.78 eV, as in HSE06. That is also its band gap.", "The transition across r²SCAN+rVV10's least direct gap, at Γ, is allowed: its Kane energy 2|p|²/m is 1.37 eV, as a mean over polarisations.", "Some polarisation reaches 1 per μm at 2.82 eV, and at 2.96 eV all of them do, a spread of 0.14 eV. The first polarisation lies at 42° from c and the last along b, 90° apart.", "Up to 10 eV, the mean ε₂, smoothed by 0.1 eV, has a peak of 8.4 at 5.7 eV.", "Sunlight (AM1.5G) offers 3.3 mA/cm² above the band gap of 2.78 eV, of which a film 500 nm thick on a mirror, with no reflection at its front, absorbs 2.6. With only the radiative loss of a perfect absorber with that gap, a film's efficiency would be 5.9%.", "Spin–orbit coupling, which is left out, narrows the least direct gap by 0.24 eV, and may move the onsets by as much. The Abbe number would be lower, with the edge so near to blue light."]}, "run_times": {"this_property": ["HSE06 single point with band energies (12 atoms, 3×3×3 k-mesh, bands at 3 k-points): 35 s on 16 vCPUs (Intel Xeon).", "r²SCAN+rVV10 single point with independent-particle optics (12 atoms, 48 k-points, 24-point k-mesh for the optics, 134 bands, k·p interpolation between the k-points): 63 s on 4 vCPUs (Intel Xeon).", "r²SCAN+rVV10 single point with independent-particle optics (12 atoms, 48 k-points, 1 k-point for the optics, 24 empty bands): 41 s on 4 vCPUs (Intel Xeon).", "Together these used 16 vCPU-minutes."]}}